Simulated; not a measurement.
{"what": "The passage of one Ag atom through monolayer h-BN with a 21.8° tilt boundary of pentagons and heptagons, with N–N bonds.", "series": ["Metals through monolayer h-BN with a 21.8° tilt boundary of pentagons and heptagons, with N–N bonds (the metal changes)", "Ag through openings in monolayer h-BN (the opening changes)"], "method": "Plane-wave PAW DFT in our DFT code, with a smooth cutoff about 510 eV, Gaussian smearing of 0.01 eV, a dipole correction and a search for lower electronic states at each minimum and top. Structures, and every value that names no other method, are from r²SCAN+rVV10 on Γ alone, at its own lattice constant. The values of HSE06+rVV10, rev-vdW-DF2, RPBE are single points at those structures, and not their own minima or saddles. HSE06's rVV10 has our DFT code's own fitted damping. RPBE has no dispersion. The periodic cell is neutral, with one guest, and the sheet free-standing, with no substrate, metal film or field. Energies are static, with no zero-point or thermal terms, and with collinear spin and no spin–orbit coupling.", "search": "The learned potential PET-MAD-S 1.6 proposed the structures: it dropped the atom on up to ten spots of each face (or of one, where they're alike) and put it at 16 random places in the sheet, all within 2.3 Å of the defect's middle, and relaxed 15 ways through, of which 1 had its minima relaxed in DFT. The minima and tops given here were then relaxed in r²SCAN+rVV10, with every atom free and the cell fixed, the tops by a climbing elastic band. The atom was also dropped into the widest channel in r²SCAN+rVV10 itself. The path is the lowest over all those hops, which may be joined through copies by symmetry. Hops that looked far lower than the highest weren't climbed. No path was tried on which the atom stays behind in place of one of the sheet's, so a lower route may exist.", "lab_check": "The barriers are unchecked, as we found no measured one for a metal's passage through a known opening. Against related measurements, mostly on supported sheets or bulk crystals, r²SCAN+rVV10 missed two of our marks. Taking a top under the free atom's energy plus 0.3 eV as passable, it gave 4 of 5 reported outcomes (3 of them inferred with DFT's help), but not the only one that was blocked, Au at bilayer silica. For K on graphene it gave a binding 46% (0.46 eV) stronger, and a height just over 7% lower, than those on graphite, against marks of 25% and 7%. It met our marks on 6 bond lengths in graphene's holes (1.2% off on average; 4 are EXAFS fits of N-doped carbon powders) and on adatoms' sites and magnetism (5 of 6 right, but not Co's site).", "known_errors": "The search can miss a lower path or minimum. A second one, with other random starts and twice the effort, moved 5 of 58 random cases' barriers by over 0.1 eV: one down by 0.4 eV (53%), and four up by 8 to 14%. Another learned potential led DFT to a barrier over 0.1 eV lower in 2 of 27 (by 4 to 5%), and to such a deeper minimum in 1 of 28 (by 7% of its binding). Cells about twice as large moved 10 barriers by 0.05 eV on average (1.5% of their mean, but 45% of the smallest), and their binding energies by up to 7%, though the cases that depend most on the k-mesh weren't among them. In 4 cases VASP, on the same structures, differed by up to 0.02 eV in the barrier (at most 8%) and up to 0.13 eV in the binding energy (29% of that one).", "definitions": "A minimum counts if the guest has pulled none of the sheet's atoms from its place and lies within 3.1 Å of the defect's axis, or else only where no other was found. A landing is the lowest such one that an atom dropped from that side relaxed into, which can lie within the sheet, or at which the proposed paths stopped at over 0.5 Å from the middle on that side, if the way from there has the same top. A barrier is the path's top over that landing, so it leaves out the energy to get away again afterwards. The binding energy is the free atom's and the empty sheet's, less that of the deepest minimum that counts, which needn't lie on the path. A height is over the sheet's middle plane, as that lies about the atom. The solid metal is fcc Ag.", "empty_sheet": {"cell": "B48N48", "unstrained_lattice_constant_A": 2.499, "faces_are_alike": false, "widest_straight_channel_radius_to_the_nuclei_A": 1.58, "buckling_A": 2.12, "cell_moment_muB": {"r²SCAN+rVV10": 0.0, "HSE06+rVV10": 0.0, "rev-vdW-DF2": 0.0, "RPBE": 0.0}, "highest_filled_and_lowest_empty_level_from_the_upper_vacuum_eV": {"r²SCAN+rVV10": [-5.38, -2.06], "HSE06+rVV10": [-5.95, -1.81]}, "about": "The cell holds two opposed boundaries, 9.7 Å apart, and its sides were relaxed before the guest came. The second has the other element's like bonds, and the levels can be its."}, "free_atom_moment_muB": {"r²SCAN+rVV10": 1.0, "HSE06+rVV10": 1.0, "rev-vdW-DF2": 1.0, "RPBE": 1.0}, "energies": {"barrier_from_above_eV": {"r²SCAN+rVV10": 4.81, "HSE06+rVV10": 5.45, "rev-vdW-DF2": 4.85, "RPBE": 4.86}, "barrier_from_below_eV": {"r²SCAN+rVV10": 4.79, "HSE06+rVV10": 5.42, "rev-vdW-DF2": 4.82, "RPBE": 4.86}, "binding_energy_eV": {"r²SCAN+rVV10": 0.32, "HSE06+rVV10": 0.21, "rev-vdW-DF2": 0.21, "RPBE": -0.21}, "top_over_the_free_atom_eV": {"r²SCAN+rVV10": 4.48, "HSE06+rVV10": 5.25, "rev-vdW-DF2": 4.64, "RPBE": 5.07}, "deepest_minimum_over_the_solid_metal_eV": {"r²SCAN+rVV10": 2.84}, "top_over_the_solid_metal_eV": {"r²SCAN+rVV10": 7.65}, "deepest_minimum_over_an_adatom_on_the_perfect_sheet_eV": {"r²SCAN+rVV10": -0.03, "HSE06+rVV10": -0.03, "rev-vdW-DF2": -0.03, "RPBE": -0.02}, "top_over_an_adatom_on_the_perfect_sheet_eV": {"r²SCAN+rVV10": 4.78, "HSE06+rVV10": 5.42, "rev-vdW-DF2": 4.81, "RPBE": 4.84}}, "agreement": {"barrier_from_above": "The 4 functionals span 0.64 eV (13% of r²SCAN+rVV10's value), and agree on the sign.", "binding_energy": "The 4 functionals span 0.53 eV (166% of r²SCAN+rVV10's value), and differ in sign.", "top_over_the_free_atom": "The 4 functionals span 0.77 eV (17% of r²SCAN+rVV10's value), and agree on the sign."}, "rates": {"about": "log₁₀ of the passages a second of an atom at the upper landing, by Arrhenius's law with an assumed, and not calculated, attempt frequency of 10¹³ per second. It leaves out getting away on the far side, and the atom's leaving by easier ways.", "at_100_C": {"r²SCAN+rVV10": -52.0, "HSE06+rVV10": -60.6, "rev-vdW-DF2": -52.5, "RPBE": -52.6, "spread_in_decades": 8.6}, "at_400_C": {"r²SCAN+rVV10": -23.0, "HSE06+rVV10": -27.8, "rev-vdW-DF2": -23.3, "RPBE": -23.4, "spread_in_decades": 4.8}}, "landing_from_above": {"height_A": 2.71, "nearest_neighbours_A": {"B": [2.7]}, "guest_hirshfeld_moment_muB": 0.83, "guest_bader_charge_e": 0.02, "largest_move_of_a_sheet_atom_A": 0.07, "cell_moment_muB": {"r²SCAN+rVV10": 1.0, "HSE06+rVV10": 1.0, "rev-vdW-DF2": 1.0, "RPBE": 1.0}, "highest_filled_and_lowest_empty_level_from_the_upper_vacuum_eV": {"r²SCAN+rVV10": [-4.58, -3.33], "HSE06+rVV10": [-4.6, -3.06]}}, "landing_from_below": {"height_A": -2.66, "nearest_neighbours_A": {"B": [2.67]}, "guest_hirshfeld_moment_muB": 0.83, "guest_bader_charge_e": 0.02, "largest_move_of_a_sheet_atom_A": 0.06, "cell_moment_muB": {"r²SCAN+rVV10": 1.0, "HSE06+rVV10": 1.0, "rev-vdW-DF2": 1.0, "RPBE": 1.0}, "highest_filled_and_lowest_empty_level_from_the_upper_vacuum_eV": {"r²SCAN+rVV10": [-4.34, -3.1], "HSE06+rVV10": [-4.4, -2.86]}}, "top_of_the_path": {"height_A": 0.16, "nearest_neighbours_A": {"N": [2.0, 2.03, 2.31], "B": [2.14, 2.48]}, "guest_hirshfeld_moment_muB": 0.3, "guest_bader_charge_e": 0.68, "sheet_bonds_opened": ["N–N from 1.43 to 3.22 Å", "B–N from 1.45 to 3.56 Å"], "largest_move_of_a_sheet_atom_A": 2.26, "cell_moment_muB": {"r²SCAN+rVV10": 1.0, "HSE06+rVV10": 1.0, "rev-vdW-DF2": 1.0, "RPBE": 1.0}, "highest_filled_and_lowest_empty_level_from_the_upper_vacuum_eV": {"r²SCAN+rVV10": [-5.39, -4.64], "HSE06+rVV10": [-5.97, -4.4]}, "energy_of_bending_the_sheet_alone_eV": 8.28}, "path": {"about": "From above to below, in r²SCAN+rVV10. Energies count from the landing from above, and the images' include the smearing's entropy.", "steps": [{"minimum_eV": 0.0, "height_A": 2.71, "nearest_neighbours_A": {"B": [2.7]}}, {"hop": "climbed", "top_eV": 4.81, "images_height_A": [2.71, 2.16, 2.07, 1.65, 0.16, -1.14, -2.0, -2.75, -2.66], "images_eV": [0.0, 1.24, 1.69, 3.96, 4.81, 4.35, 1.53, 0.19, 0.02], "images_cell_moment_muB": [1.0, 1.0, 1.0, 1.0, 1.0, 1.0, 1.0, 1.0, 1.0]}, {"minimum_eV": 0.02, "height_A": -2.66, "nearest_neighbours_A": {"B": [2.67]}}], "crosses_this_far_from_the_axis_A": 1.3}, "structures": {"about": "Cartesian positions in Å, from r²SCAN+rVV10, of the guest and of 24 of the sheet's atoms about its way.", "cell": [[13.253, 0.0, 0.0], [0.0, 19.338, 0.0], [0.0, 0.0, 14.0]], "empty": ["N -3.33 2.40 -0.68", "B -2.83 1.11 -0.91", "N -1.46 0.71 -0.86", "N 0.97 1.36 -0.62", "B -0.44 1.68 -0.63", "N -0.94 3.06 -0.43", "B -2.35 3.40 -0.40", "B 1.88 2.52 -0.53", "B 3.79 -1.11 -0.91", "B -2.35 -3.40 -0.40", "N -0.94 -3.06 -0.43", "N 2.93 0.00 -1.04", "B 3.79 1.11 -0.91", "B -0.01 -4.13 -0.19", "N -1.46 -0.71 -0.86", "B -0.44 -1.68 -0.63", "N 0.97 -1.36 -0.62", "B 1.54 0.00 -0.78", "N 1.41 -3.86 -0.24", "B 1.88 -2.52 -0.53", "N 3.30 -2.40 -0.68", "N -3.33 -2.40 -0.68", "B -2.83 -1.11 -0.91", "N -3.70 0.00 -1.04"], "landing_from_above": ["Ag -0.70 -1.18 1.99", "N -3.33 2.39 -0.63", "B -2.84 1.11 -0.90", "N -1.46 0.72 -0.87", "N 0.97 1.36 -0.60", "B -0.44 1.68 -0.60", "N -0.94 3.05 -0.38", "B -2.35 3.40 -0.34", "B 1.88 2.52 -0.48", "B 3.79 -1.10 -0.94", "B -2.35 -3.41 -0.45", "N -0.94 -3.06 -0.49", "N 2.93 0.01 -1.05", "B 3.79 1.11 -0.88", "B -0.01 -4.14 -0.24", "N -1.46 -0.71 -0.90", "B -0.44 -1.68 -0.65", "N 0.97 -1.36 -0.66", "B 1.54 0.01 -0.78", "N 1.41 -3.86 -0.30", "B 1.88 -2.52 -0.58", "N 3.30 -2.40 -0.73", "N -3.33 -2.39 -0.72", "B -2.84 -1.10 -0.94", "N -3.70 0.01 -1.05"], "landing_from_below": ["Ag 0.78 -0.03 -3.37", "N -3.33 2.40 -0.72", "B -2.83 1.10 -0.93", "N -1.46 0.71 -0.87", "N 0.97 1.37 -0.64", "B -0.45 1.69 -0.65", "N -0.94 3.06 -0.47", "B -2.35 3.41 -0.45", "B 1.88 2.53 -0.57", "B 3.79 -1.11 -0.90", "B -2.35 -3.40 -0.35", "N -0.94 -3.06 -0.38", "N 2.93 -0.01 -1.05", "B 3.79 1.10 -0.94", "B -0.01 -4.13 -0.13", "N -1.46 -0.72 -0.84", "B -0.45 -1.69 -0.59", "N 0.97 -1.37 -0.59", "B 1.53 0.00 -0.80", "N 1.41 -3.85 -0.19", "B 1.88 -2.52 -0.49", "N 3.30 -2.40 -0.64", "N -3.33 -2.39 -0.63", "B -2.83 -1.11 -0.89", "N -3.70 -0.01 -1.04"], "top_of_the_path": ["Ag -0.71 -1.07 -1.07", "N -3.25 2.33 -0.52", "B -2.74 1.05 -0.95", "N -1.35 0.84 -0.81", "N 1.04 1.43 -0.37", "B -0.38 1.76 -0.42", "N -0.88 3.11 -0.16", "B -2.30 3.37 -0.18", "B 1.94 2.57 -0.28", "B 3.82 -1.05 -0.87", "B -2.53 -3.59 -0.89", "N -1.14 -3.55 -1.51", "N 3.00 0.09 -0.97", "B 3.87 1.18 -0.79", "B -0.05 -4.29 -0.77", "N -2.08 -1.53 -2.87", "B -1.37 -2.56 -2.46", "N 1.13 -1.23 -0.31", "B 1.65 0.09 -0.55", "N 1.32 -3.85 -0.59", "B 1.85 -2.45 -0.56", "N 3.30 -2.35 -0.70", "N -3.42 -2.48 -1.04", "B -3.06 -1.29 -1.80", "N -3.65 -0.02 -1.37"]}, "run_times": ["relaxation with r²SCAN+rVV10 in our DFT code (2 atoms): 4 s on 8 vCPUs (AMD EPYC).", "starting structures, relaxed by the learned potential PET-MAD-S 1.6 (96 atoms): 104 s on 4 vCPUs (AMD EPYC).", "relaxation with r²SCAN+rVV10 in our DFT code (96 atoms): 42 s on 16 vCPUs (AMD EPYC).", "r²SCAN+rVV10 relaxations in our DFT code, with searches for lower electronic states, 12 runs (96 to 97 atoms): 32 to 358 s each on 16 vCPUs (AMD EPYC, Intel Xeon).", "a search for resting places and paths, by the learned potential PET-MAD-S 1.6 (97 atoms): 3,016 s on 8 vCPUs (AMD EPYC).", "r²SCAN+rVV10 climbing elastic band in our DFT code, with a search for lower electronic states at its top (97 atoms): 1,338 s on 16 vCPUs (AMD EPYC).", "single points in our DFT code, with searches for lower electronic states, by r²SCAN+rVV10, rev-vdW-DF2, RPBE, 5 runs (1 to 97 atoms): 39 to 206 s each on 16 vCPUs (AMD EPYC, Intel Xeon).", "HSE06+rVV10 single point in our DFT code, started from r²SCAN+rVV10's, with searches for lower electronic states, 5 runs (1 to 97 atoms): 16 to 25 s each on one H200.", "single points in our DFT code, with searches for lower electronic states, by r²SCAN+rVV10 (96 atoms): 124 s on 16 vCPUs (AMD EPYC).", "r²SCAN+rVV10 relaxation of the solid metal in our DFT code (1 atoms): 7 s on 8 vCPUs (AMD EPYC)."]}